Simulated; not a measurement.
{"what": "Modifying a surface, as before an etch: added O, on bare Nb(110)", "coverage": "24 O atoms in the cell, which is 26.1 per nm², or 2 for each (1×1) cell of the unreconstructed face", "series": "The coverage changes, through 1, 3, 4, 6, 9, 12, 18 and 24 in the cell.", "method": "Plane-wave PAW DFT in our DFT code, with a smooth cutoff centred on 570 eV, a shifted 3×4 mesh, a dipole correction, and Gaussian smearing of 0.2 eV, extrapolated to zero. Slabs and gases were relaxed in r²SCAN+rVV10. RPBE and rev-vdW-DF2 are single points on the r²SCAN+rVV10 structures and lattice, and of those only rev-vdW-DF2 has dispersion. The cell keeps the untreated lattice, so a modified layer can be strained. Energies have no zero-point, thermal or spin–orbit terms, and none is a barrier. Each slab's energy had a search for lower electronic states, spin-polarised ones included. Each gas is the lowest of a few shapes, in each functional's own lowest spin, which needn't be the measured ground state.", "starting_surface": "Nb₆₀, over 92.1 Å². The slab was cut from the bulk crystal, with 5 atomic layers. The lowest 2 are held at the bulk's places.", "search": "Basin hopping with short anneals, on the learned potentials PET-MAD-XS and PET-MAD-S (1.6), which have no spin, tried 28,672 structures, with the added atoms on the surface, in its bonds and beneath it. From the lowest, 200 more were tried on another learned potential. The lowest structures on like materials were also tried here, first on a learned potential. The surface's own atoms could move, but none was added or lost. A structure didn't count if a molecule had come off, if two like added atoms had bonded, if one lay among the held atoms, or if it stood over 6 Å above the starting top. DFT calculated 19 of them and relaxed 3, with PET-MAD-S choosing the optimiser's steps. DFT ranked them without spin, apart from the few that had a search for lower states, and then tried 16 of the others again with spin. The lowest in this cell needn't be the real surface's form, nor one that it can reach.", "known_errors": "This kind's check against measurements passed for structures, and missed for energies and levels. In r²SCAN+rVV10, 25 bond lengths of adatoms on metals, Si and Ge were off by a mean 1.3% (0.03 Å), and the commonest site was right in all 30 layers, though for I on Ni(100) the lowest structure was a rebuilt one, and not the measured overlayer. It overbound H, O, Cl and I on metals by a mean 12% of the bond to the free atom (0.41 eV in 14 cases, against a mark of 8%), and by 28% in the four with a halogen. On those 14, rev-vdW-DF2 erred by 12% and RPBE by 5%. They take the lowest calculated coverage, which can be below the measured one. In r²SCAN+rVV10, eight changes of a work function, ionisation energy or electron affinity were off by a mean 38% (0.51 eV, against a mark of 25%), and 11 of 12 measured signs were right. The largest error was 87% (2.6 eV), for O on diamond, where the search found a rebuilt layer that the real surface needn't have. Against nine measured enthalpies of reactions among main-group gases, the bare electronic energies were off by a mean 2% (0.16 eV) in r²SCAN+rVV10, 8% in RPBE, 5% in rev-vdW-DF2 and 2% in HSE06. Against four of tungsten's fluorides, which also lack spin–orbit coupling, r²SCAN+rVV10 overbound by a mean 7% (0.9 eV). Removal energies haven't been checked against measurements, and aren't etch rates. They can jump by several eV between coverages, with how well the hole heals. Of about 1,600 whose remaining atoms another calculation also reached, a fifth were over 10% lower with the rest in its lowest known form. RPBE's removal energies can be far below the others'. In one test each on Si, TiN and HfO₂, relaxing the slabs in RPBE at its own volume raised them by 1, 5 and 19% (up to 0.65 eV), which closed under a fifth of that difference. A second search, twice as hard and from another seed, ended over 0.05 eV a cell above or below the first in 3 of 78 plain overlayers, and in 33 of 76 rebuilt layers. Those 33 differed by a median 3% of the mean reaction energy (0.04 eV), and four by over 10%. On the same structures and one k-point, VASP differed from our DFT code by a mean 0.7% in both 173 reaction energies (0.01 eV) and 100 removal energies (0.03 eV). Lower structures can still have been missed. A rebuilt layer's shift of levels depends on the structure that its search ended in, which all the methods share. In 76 such layers a second search moved it by a mean 22% (0.24 eV) in r²SCAN+rVV10, and by up to 2 eV, with a change of sign. It moved 78 plain overlayers' shifts by a mean 4%, and seven of those by 0.05 to 0.5 eV.", "lowest_structure_in_r²SCAN+rVV10": "Back bonds broken in the cell: 12. Added atoms that lie beneath a neighbour: 12. Atoms other than H, N, O, S and halogens that lie over 1.2 Å from the starting places that they best match: 18 Nb (up to 1.8 Å). With so many moved, another matching of the atoms could give far fewer broken and new bonds. New bonds among the surface's own atoms: 12 Nb–Nb.", "reaction_energies_eV (negative is downhill)": [{"reaction": "1/2 O₂(g) → O(surface)", "mean_from_the_starting_surface": {"r²SCAN+rVV10": -4.68, "RPBE": -3.79, "rev-vdW-DF2": -4.43}, "methods_on_its_sign": "they agree", "mean_from_18_to_24_in_the_cell": {"r²SCAN+rVV10": -4.22, "RPBE": -3.2, "rev-vdW-DF2": -3.96}}, {"reaction": "O(g) → O(surface)", "mean_from_the_starting_surface": {"r²SCAN+rVV10": -7.51, "RPBE": -6.68, "rev-vdW-DF2": -7.51}, "methods_on_its_sign": "they agree"}, {"reaction": "H₂O(g) → O(surface) + H₂(g)", "mean_from_the_starting_surface": {"r²SCAN+rVV10": -2.2, "RPBE": -1.42, "rev-vdW-DF2": -2.01}, "methods_on_its_sign": "they agree"}], "taking_off_an_atom": {"about": "The energy to take one atom of the surface into the gas, alone or with ligands from within 5 Å. PET-MAD-S ranked up to 12 unlike atoms that have enough within that reach, mostly with only their own and the nearest others, and DFT relaxed what the easiest of those left behind. That had no further search, so each value is an upper bound on its reaction's energy in this cell. A lone atom was taken from a modified site. Bonds and moves are net changes, since a like atom can drop into the hole. Only these products were tried.", "from_this_surface": [{"leaves_as": "Nb(g)", "its_unpaired_electrons_in_r²SCAN+rVV10": 5, "energy_eV": {"r²SCAN+rVV10": 9.0, "RPBE": 7.83, "rev-vdW-DF2": 9.4}, "methods_on_the_sign": "they agree", "bonds_cut": {"Nb–O": 5, "Nb–Nb": 5}, "atoms_tried": 2, "largest_move_of_the_rest_Å": 0.32}, {"leaves_as": "NbO₂(g)", "its_unpaired_electrons_in_r²SCAN+rVV10": 1, "energy_eV": {"r²SCAN+rVV10": 10.43, "RPBE": 7.9, "rev-vdW-DF2": 9.82}, "methods_on_the_sign": "they agree", "bonds_cut": {"Nb–Nb": 5, "Nb–O": 7}, "its_ligands": "It had 2 of its 2 ligands already.", "atoms_tried": 2, "largest_move_of_the_rest_Å": 0.2}], "from_the_starting_surface": [{"leaves_as": "Nb(g)", "its_unpaired_electrons_in_r²SCAN+rVV10": 5, "energy_eV": {"r²SCAN+rVV10": 8.08, "RPBE": 7.62, "rev-vdW-DF2": 8.63}, "methods_on_the_sign": "they agree", "bonds_cut": {"Nb–Nb": 6}, "atoms_tried": 2, "largest_move_of_the_rest_Å": 0.13}]}, "the_modified_layer": {"about": "All in r²SCAN+rVV10, as means over each group. For the surface's own atoms, two numbers are the values before and after the modification. Bonds are judged by distance. A back bond joins two of the starting surface's atoms, other than H and terminal groups, and counts as broken once it's 25% longer or another atom has gone into it. ICOHP (more negative for a stronger covalent bond, and not a bond energy) and the bond order ICOBI come from our DFT code's own, still provisional projection, and compare only between bonds of the same elements. Bader's charges are left out where their basins are in doubt. Löwdin's depend on the projection, and show only trends.", "added_atoms": [{"atoms": "6 O, bonded to 4 Nb", "height_over_those_Å": 0.63, "Bader_charge_e": -1.27, "Löwdin_charge_e": -0.72, "O–Nb": {"length_Å": 2.151, "range_Å": [2.07, 2.25], "ICOHP_eV": -3.27, "ICOBI": 0.4}}, {"atoms": "6 O, bonded to 6 Nb, with at least one of those over 0.6 Å above it", "height_over_those_Å": 0.04, "Bader_charge_e": -1.32, "Löwdin_charge_e": -0.71, "O–Nb": {"length_Å": 2.274, "range_Å": [2.21, 2.34], "ICOHP_eV": -2.28, "ICOBI": 0.28}}, {"atoms": "6 O, bonded to 3 Nb", "height_over_those_Å": 1.1, "Bader_charge_e": -1.18, "Löwdin_charge_e": -0.61, "O–Nb": {"length_Å": 2.045, "range_Å": [1.99, 2.08], "ICOHP_eV": -4.51, "ICOBI": 0.62}}, {"atoms": "6 O, bonded to 5 Nb, with at least one of those over 0.6 Å above it", "height_over_those_Å": 0.18, "Bader_charge_e": -1.33, "Löwdin_charge_e": -0.67, "O–Nb": {"length_Å": 2.163, "ICOHP_eV": -2.9, "ICOBI": 0.34}}], "lowest_and_highest_added_atom_over_the_starting_top_Å": [-3.27, 2.02], "mean_distance_to_the_nearest_like_added_atom_Å": {"O": 2.73}, "the_surface's_atoms": [{"atoms": "6 Nb, bonded to 1 O of the added atoms", "rise_Å": 0.14, "Bader_charge_e": [0.02, 0.42], "change_of_Löwdin_charge_e": 0.21, "back_bonds_an_atom": {"before": 8.0, "kept": 8.0}, "kept_back_bonds": {"to": "Nb", "length_Å": [2.852, 2.93], "ICOHP_eV": [-1.84, -1.65], "ICOBI": [0.446, 0.425]}}, {"atoms": "6 Nb, bonded to 2 O of the added atoms", "rise_Å": -0.06, "Bader_charge_e": [0.02, 0.36], "change_of_Löwdin_charge_e": 0.25, "back_bonds_an_atom": {"before": 8.0, "kept": 7.0, "broken": 1.0, "new": {"Nb": 1.0}}, "kept_back_bonds": {"to": "Nb", "length_Å": [2.851, 2.855], "ICOHP_eV": [-1.85, -1.72], "ICOBI": [0.446, 0.425]}}, {"atoms": "12 Nb, bonded to 3 O of the added atoms", "rise_Å": 0.46, "Bader_charge_e": [0.1, 0.7], "change_of_Löwdin_charge_e": 0.36, "back_bonds_an_atom": {"before": 8.0, "kept": 7.0, "broken": 1.0, "new": {"Nb": 2.5}}, "kept_back_bonds": {"to": "Nb", "length_Å": [2.838, 2.99], "ICOHP_eV": [-1.88, -1.29], "ICOBI": [0.466, 0.34]}}, {"atoms": "6 Nb, bonded to 4 O of the added atoms", "rise_Å": 0.47, "Bader_charge_e": [-0.1, 1.2], "change_of_Löwdin_charge_e": 0.7, "back_bonds_an_atom": {"before": 6.0, "kept": 6.0, "new": {"Nb": 2.0}}, "kept_back_bonds": {"to": "Nb", "length_Å": [2.827, 2.939], "ICOHP_eV": [-2.13, -1.31], "ICOBI": [0.602, 0.358]}}, {"atoms": "6 Nb, bonded to 5 O of the added atoms", "rise_Å": 1.15, "Bader_charge_e": [-0.1, 1.67], "change_of_Löwdin_charge_e": 1.02, "back_bonds_an_atom": {"before": 6.0, "kept": 5.0, "broken": 1.0, "new": {"Nb": 2.0}}, "kept_back_bonds": {"to": "Nb", "length_Å": [2.837, 2.987], "ICOHP_eV": [-2.14, -0.8], "ICOBI": [0.601, 0.214]}}], "broken_back_bonds_in_the_cell": 12}, "levels_eV": {"work_function_before_and_after": {"r²SCAN+rVV10": [4.69, 4.73], "RPBE": [4.38, 4.44], "rev-vdW-DF2": [4.72, 4.9]}, "its_change": {"r²SCAN+rVV10": 0.04, "RPBE": 0.06, "rev-vdW-DF2": 0.18}}, "other_structures": {"others_that_r²SCAN+rVV10_relaxed_to_within_0.01_to_0.2_eV_a_cell": 1, "some_with_other_sites_or_bonds (which needn't be the next lowest)": [{"r²SCAN+rVV10_energy_above_this_one_eV_a_cell": 0.95, "added_atoms": "12 O bonded to 5 Nb, with at least one of those over 0.6 Å above it; 6 O bonded to 3 Nb; 6 O bonded to 4 Nb. Broken bonds of the surface's own: 12. New ones: 6."}]}, "structure": {"about": "Relaxed in r²SCAN+rVV10, in Cartesian Å, and without its 24 deepest atoms.", "cell": [[10.925, 0.0, 0.0], [-3.973, 8.427, 0.0], [0.0, 0.0, 29.0]], "added": ["O 6.08 7.61 13.24", "O -2.36 6.20 13.24", "O 0.13 4.80 13.24", "O 2.61 3.39 13.24", "O 7.57 0.58 13.24", "O 5.09 1.99 13.24", "O 1.34 7.17 12.65", "O 3.82 5.76 12.65", "O 0.35 1.55 12.65", "O 2.83 0.15 12.65", "O 8.79 2.95 12.65", "O 6.31 4.36 12.65", "O 4.72 4.76 10.34", "O 7.21 3.36 10.34", "O 9.69 1.95 10.34", "O -0.24 7.57 10.34", "O 1.25 0.55 10.34", "O 2.24 6.17 10.34", "O 5.69 3.48 7.95", "O 8.17 2.07 7.95", "O -0.27 0.67 7.95", "O 0.72 6.29 7.95", "O 3.21 4.88 7.95", "O -1.76 7.69 7.95"], "others": ["Nb 9.33 0.90 12.36", "Nb -3.08 7.92 12.36", "Nb -0.60 6.52 12.36", "Nb 4.37 3.71 12.36", "Nb 1.88 5.11 12.36", "Nb 6.85 2.30 12.36", "Nb 5.66 6.29 11.69", "Nb 8.14 4.88 11.69", "Nb -0.30 3.48 11.69", "Nb 4.67 0.67 11.69", "Nb 2.18 2.07 11.69", "Nb 3.18 7.69 11.69", "Nb 7.53 1.22 9.81", "Nb 6.04 8.24 9.81", "Nb -2.40 6.83 9.81", "Nb 2.57 4.02 9.81", "Nb 5.05 2.62 9.81", "Nb 0.08 5.43 9.81", "Nb 6.50 5.15 9.07", "Nb 8.98 3.74 9.07", "Nb 3.02 0.93 9.07", "Nb 0.54 2.34 9.07", "Nb 4.01 6.55 9.07", "Nb 1.53 7.96 9.07", "Nb 7.04 0.63 6.79", "Nb 5.55 7.66 6.79", "Nb -2.89 6.25 6.79", "Nb 2.07 3.44 6.79", "Nb -0.41 4.85 6.79", "Nb 4.55 2.04 6.79", "Nb 2.41 6.36 6.59", "Nb 4.89 4.96 6.59", "Nb 7.38 3.56 6.59", "Nb 1.42 0.75 6.59", "Nb 9.86 2.15 6.59", "Nb -0.07 7.77 6.59"]}, "run_times": ["r²SCAN+rVV10 relaxation of the starting surface in our DFT code, with other functionals' single points (60 atoms): 4,044 s on 16 vCPUs (Intel Xeon).", "r²SCAN+rVV10 relaxations of a gas in our DFT code, with other functionals' single points, 6 runs (1 to 3 atoms): 29 to 966 s each on 8 vCPUs (AMD EPYC, Intel Xeon).", "relaxations with the treatment undone, on the learned potential PET-MAD-S (1.6): 14 s on 32 vCPUs (AMD EPYC).", "r²SCAN+rVV10 relaxations of the surfaces that products leave behind, in our DFT code, with other functionals' single points, 2 runs (59 to 83 atoms): 915 to 4,017 s each on 32 vCPUs (AMD EPYC).", "basin hopping on the learned potentials PET-MAD-XS and PET-MAD-S (1.6), 2 runs (84 atoms): 2,540 to 2,917 s each on 16 vCPUs (AMD EPYC, Intel Xeon).", "random changes to structures, with no calculation: 7 s on 4 vCPUs (Intel Xeon).", "relaxations with a learned potential, and not DFT, 3 runs (84 atoms): 1 to 21 s each on one shared H100.", "r²SCAN+rVV10 relaxations of a coverage's candidates in our DFT code, with other functionals' single points, 2 runs (84 atoms): 4,468 to 5,297 s each on 32 vCPUs (AMD EPYC)."]}